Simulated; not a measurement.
{"formula": "Ca3Zn2Ga", "space_group": "P4/mmm", "property": "orbital make-up of the electronic states", "method": {"name": "r²SCAN, with Löwdin's projections of the states", "program": "our DFT code", "known_error": "In our tests on 61 crystals, our DFT code and VASP agreed within 0.05 eV on a centre and 1 point on a share nine times in ten, but another choice of orbitals often changes a share by 10 to 60% of itself, and typically moves a centre by 0.1 eV, or by 0.3 for an early metal's d and 0.7 for a metal's p."}, "notes": ["Our DFT code projects the states on free atoms' orbitals, made orthogonal by Löwdin's method, and our own script averages over energy, so counts and shares are approximate.", "A shell's centre is the mean energy of the middle 80% of its filled states, over all its element's atoms, and its marks are the means around their 10% and 90% points. Its count includes its share of the bonds, so a formally empty shell has one too.", "In our tests against measurement (in arXiv:1505.05245 and arXiv:2007.11150), r²SCAN put the d states of Zn and Cd 1.6 to 3.2 eV too high.", "Energies are from the Fermi level, and states are counted down to −17 eV. A shell may have gaps between its marks, so its centre is a mean and needn't be a level. Weight in a distant band can pull a mark far out, and the centre too.", "Densities of states are of both spins, and are converged to about 5%, except beside narrow peaks and in dips. Those at the Fermi level are averaged over about 0.1 eV, so beside a steep edge they take in its tail.", "The rest of the states lies in shells that aren't named, such as most elements' outer s, or in no orbital, as between the atoms. Most metals' empty p shells aren't projected on, so their neighbours' counts and shares take in part of that weight.", "The empty d shell of Ca is projected on for the shares, and not for the counts.", "The d shell of Ca is wide enough to take in part of the neighbours' states, so its weight at the Fermi level can be too high."], "caution": "The crystal's structure or ground state is in some doubt; see the notes after the results.", "structure": {"cell": {"a": 3.655, "c": 10.944}, "sites": [["Ca", "1a", 0, 0, 0], ["Ca", "2g", 0, 0, 0.3335], ["Zn", "2h", 0.5, 0.5, 0.1689], ["Ga", "1d", 0.5, 0.5, 0.5]], "relaxed_in": "r²SCAN", "starting_structure": "a calculated one from the Alexandria database"}, "values": {"filled_shells": {"Zn 3d": {"electrons_per_atom": 10.0, "centre_eV": -7.18, "lower_mark_eV": -7.2, "upper_mark_eV": -7.1}, "Ga 4s": {"electrons_per_atom": 1.7, "centre_eV": -5.79, "lower_mark_eV": -7.2, "upper_mark_eV": -2.9}, "Ga 4p": {"electrons_per_atom": 3.0, "centre_eV": -1.37, "lower_mark_eV": -3.9, "upper_mark_eV": -0.4}}, "states_at_the_fermi_level_per_eV_per_atom": 0.48, "mean_states_per_eV_per_atom_in_ranges_from_the_fermi_level": {"−1.5 to 0 eV": 0.59, "−0.3 to 0 eV": 0.5, "0 to 0.3 eV": 0.5, "0 to 1.5 eV": 0.46}, "shares_at_the_fermi_level_percent": {"Ca 3d": 47, "Ga 4p": 17, "Ga 4s": 1, "the rest": 34}, "states_at_the_fermi_level_per_eV_per_atom_of_its_element": {"Ca 3d": 0.45, "Zn 3d": 0.004, "Ga 4s": 0.036, "Ga 4p": 0.48}}, "ground_state": {"method": "r²SCAN", "program": "our DFT code", "energy_above_hull_meV_per_atom": 45, "magnetic_order": "none"}, "notes_on_the_results": {"notes": ["Within 1.5 eV of the Fermi level the density of states, per eV and atom and averaged over about 0.1 eV, is highest (0.79) at −0.60 eV. Within 1.5 eV of the Fermi level it is lowest (0.39) at −1.30 eV.", "The remaining notes are on the crystal's structure and ground state.", "Another structure of this formula, one from Alexandria in space group P-3m1, lies 11 meV per atom below the crystal."]}, "run_times": {"this_property": ["Our DFT code, r²SCAN single point with density of states, 2 runs (6 atoms, 400 k-points, 1,944-point k-mesh for the density of states): 37 s each on 4 vCPUs (AMD EPYC).", "Of these, the runs added for the analysis of the shells (methods run: r²SCAN) used 2.5 vCPU-minutes.", "Of these, the runs added for the analysis of the Fermi level (methods run: r²SCAN) used 2.5 vCPU-minutes.", "A calculation may also rest on runs that weren't added for it."]}}